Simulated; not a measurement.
{"formula": "YBi3S6", "space_group": "P2_1/m", "property": "refractive index and optical absorption", "method": {"name": "r²SCAN with spin–orbit coupling, by independent particles, with the shift that would give HSE06's gap without the coupling, and without excitons, local fields or phonons", "program": "dft", "known_error": "In our tests it missed 15 measured gaps of compounds of Tl, Pb or Bi by 0.4 eV on average, mostly too low, and eight refractive indices were 4% too high."}, "notes": ["Each transition is smeared by 0.1 eV, which limits how well an onset is placed.", "The remaining notes are on the crystal's structure and ground state.", "Without spin–orbit coupling, the gap in r²SCAN+rVV10 of a compound of Pb, Bi or Po can be far wider than the real one, as it is in PbTe and Bi₂Te₃.", "With spin–orbit coupling a gap in r²SCAN+rVV10 is usually too narrow, so it needn't be nearer the real one than the gap without."], "caution": "Some of these results are doubtful; see the notes after them.", "values": {"refractive_index_at_long_wavelengths": 3.25, "electronic_permittivity": 10.5, "refractive_index_at_589_nm": 4.01, "refractive_index_at_589_nm_by_polarisation": {"at 6° from c": 3.96, "along b": 4.03, "nearly perpendicular to the bc plane": 4.05}, "birefringence_at_long_wavelengths": 0.029, "birefringence_at_589_nm": 0.086, "abbe_number": null, "onset_of_direct_absorption_at_1_per_μm_eV": 1.51, "onset_above_band_gap_eV": 0.27, "onset_of_direct_absorption_at_10_per_μm_eV": 2.08, "direct_absorption_at_589_nm_per_μm": 11, "efficiency_of_an_ideal_solar_cell_0.5_μm_thick_by_direct_absorption_percent": 25.0}, "structure": {"cell": {"a": 11.54, "b": 3.937, "c": 11.412, "beta": 104.89}, "sites": [["Y", "2e", 0.1848, 0.25, 0.0367], ["Bi", "2e", 0.334, 0.25, 0.4236], ["Bi", "2e", 0.589, 0.25, 0.1548], ["Bi", "2e", 0.9865, 0.25, 0.6936], ["S", "2e", 0.1174, 0.25, 0.4669], ["S", "2e", 0.254, 0.25, 0.8075], ["S", "2e", 0.5951, 0.25, 0.4167], ["S", "2e", 0.6198, 0.25, 0.9331], ["S", "2e", 0.7897, 0.25, 0.7707], ["S", "2e", 0.9598, 0.25, 0.1046]], "relaxed_in": "r²SCAN+rVV10", "starting_structure": "a calculated one from the Alexandria database"}, "ground_state": {"method": "r²SCAN+rVV10", "program": "dft", "energy_above_hull_meV_per_atom": 19, "magnetic_order": "none"}, "notes_on_the_results": {"notes": ["Every transition is moved up by 0.37 eV, which without the coupling would make the least direct gap 2.00 eV, as in HSE06. The coupling narrows r²SCAN's least direct gap by 0.56 eV, to 1.07 eV, which the shift makes 1.44 eV. It narrows r²SCAN's band gap by 0.54 eV, and the same change turns the 1.79 eV in HSE06 into 1.24 eV.", "The polarisations' onsets lie close together: their spread, from where one reaches 1 per μm to where all do, is 0.07 eV.", "Up to 8 eV, the mean ε₂, smoothed by 0.1 eV, has a peak of 14 at 4.4 eV.", "Light of 589 nm lies above the direct gap, so the index there is the real part of a complex one, which we haven't tested and which can change fast with the wavelength. The mean index rises by 0.2348 from 656 to 486 nm, for an Abbe number of 12.8, which doesn't count, since the crystal absorbs at or near those wavelengths.", "Sunlight (AM1.5G) offers 38.0 mA/cm² above the band gap of 1.24 eV, of which a film 500 nm thick on a mirror, with no reflection at its front, absorbs 28.9 by direct transitions. With only the radiative loss of a perfect absorber with that gap, a film's efficiency would be 25.0%.", "Without the coupling, by the same functional and shift, absorption would reach 1 per μm at 2.14 eV, which is 0.35 eV above its band gap of 1.79 eV; at 589 nm the absorption would be 0.57 per μm and the index 3.59; a film's efficiency would be 16.3%."]}, "run_times": {"this_property": ["r²SCAN single point, 2 runs (20 atoms): 9 s (20 k-points) and 17 s (80 k-points) on 4 vCPUs (Intel Xeon 6975P-C).", "r²SCAN single point with band energies, 3 runs (20 atoms, 20 k-points): from 10 s (bands at 11 k-points) to 33 s (bands at 73 k-points) on 4 vCPUs, summing to 60 s.", "HSE06 single point with band energies (20 atoms, 36 k-points, bands at 5 k-points): 27 s on 32 vCPUs (AMD EPYC).", "r²SCAN+SOC single point with band energies (20 atoms, 20 k-points, with a search for the band edges over many further k-points): 28 s on 16 vCPUs (AMD EPYC).", "r²SCAN+SOC single point with independent-particle optics (20 atoms, 48 k-points, 384-point k-mesh for the optics, 202 empty bands): 47 min on 16 vCPUs (AMD EPYC).", "r²SCAN single point with independent-particle optics (20 atoms, 48 k-points, 384-point k-mesh for the optics, 101 empty bands): 2.9 min on 16 vCPUs (AMD EPYC).", "r²SCAN single point with independent-particle optics (20 atoms, 36 k-points, 101 empty bands, k·p interpolation between the k-points): 25 min on 4 vCPUs (AMD EPYC).", "Together these used 15 vCPU-hours."]}}